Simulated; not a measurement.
{"step": "Ru(acac)2(CO)2* → Ru(acac)(CO)2* + acac*", "covered_by": "B*, 18 in the cell, or 10.6 a nm²", "abbreviations": {"acac": "acetylacetonate, C5H7O2"}, "face": "Ru(10-15)", "about": "Part of a network of reactions for the thermal atomic layer deposition of Ru on itself. The slab was cut from the crystal at rev-vdW-DF2's lattice (a = 2.711, c = 4.276 Å), and is 7.2 Å thick, with its lowest 50% of atoms held. It has narrow (0001) terraces, between steps of both close-packed sorts. In rev-vdW-DF2's tests of this slab with Cl, CO and an adatom, a finer k-mesh than the energies' moved an energy of adsorption by up to 0.01 eV (0.6%), a wider cell (where the site was the same) by 0.01 eV (0.6%), and more held layers by 0.13 eV (7.0%), where the percentages are of those energies' mean size.", "method": "Plane-wave PAW DFT in our DFT code. rev-vdW-DF2 made the structures and vibrations, from starts that learned potentials proposed, and r²SCAN+rVV10, optB88-vdW and RPBE are single points on those structures. optB88-vdW is close kin to rev-vdW-DF2, so their agreement shows little. RPBE has no dispersion, so it binds large fragments too weakly, to the slab and to each other. A star marks what is adsorbed. Energies are electronic, with no zero-point energy unless they say so. PET-MAD ran with D3 dispersion. The slab is Ru100, with its lowest 50 atoms held, in a cell of 1.69 nm² by 27.5 Å, with a dipole correction. Its k-mesh is 2×2 shifted for structures and 2×2 shifted for energies, which are extrapolated from a Gaussian smearing of 0.2 eV. Each energy had a search for lower electronic states. rev-vdW-DF2's also tested for a magnet, and the other methods have spin only where it found one. In a bond or a structure the slab's atoms are marked (s) and the layer's (l), and z is from the slab's highest atom under the layer alone. Atoms count as bonded within 1.22 times the sum of their covalent radii plus 0.1 Å, and hollows of different stacking aren't told apart. Wavenumbers are with the slab held still, so by the reduced mass the stretch of a bond to one of its atoms is too low, by up to about half where that atom is much the lighter. The layer is held still too, so the stretch of a heavy atom's bond to one of its light atoms can be several times too low. The layer serves as the surface. Its atoms stay near their places in the lowest arrangement found in which all touch the slab, and none of the slab's moves by over about 1.8 Å. Each energy is taken against that layer alone. Whatever the equation names is added to the whole layer. Whether such a layer would form, or last at a process's temperature, isn't tested here. Each reactant and product is at its lowest found, in a cell of its own with the whole layer.", "the_layer_alone_in_rev-vdW-DF2": {"copies_by_their_bonds": {"B to 5 Ru": 13, "B to 4 Ru": 4, "B to 3 Ru": 1}, "contacts_of_bonding_length_between_copies": {"B–B": 11}, "it_rebuilds_the_face": "It moves atoms of the slab by up to about 1.5 Å."}, "search": "The learned potential PET-MAD began 32 scans, and refined the lowest. DFT tried 3 of its lowest paths, and a lower one may exist. Moves between sites are taken to be faster than the step.", "known_errors": ["Against 15 barriers of small molecules on Ru, Rh, Ir and NiAl, derived from measurements (three are those of functionals that match molecular beams, one of them RPBE), the mean absolute error was 0.41 eV (46% of the mean size) in rev-vdW-DF2, 0.50 (55%) in r²SCAN+rVV10, 0.35 (39%) in optB88-vdW and 0.16 (18%) in RPBE. On average rev-vdW-DF2 put the 7 from the gas 0.56 eV (77%) too low, the 5 splittings on the surface 0.29 eV (31%) too low and the 3 recombinations 0.28 eV (22%) too high. In rev-vdW-DF2, 29 differences between them of over 0.2 eV (0.87 on average) were 58% off, and 86% had the right sign. So rev-vdW-DF2 missed our pass mark (0.2 eV and 25%, with differences under 50% off and 85% right in sign). RPBE met it. Trends between faces are barely tested. No measured case had a halogen, a precursor or a large ligand, or was on Mo or a silicide.", "In all 26 whole reactions that were checked against tabulated enthalpies (of metal halides, carbonyls and RuO₄), all four methods put the way from the gaseous precursor to the film too far uphill, by a mean 1.6 to 1.9 eV a molecule (47% to 57% of the mean size). Their spread doesn't show this error, and how it's shared among the steps is unknown.", "That check is of clean faces. Among spectators only two values were checked, water's binding among O on Ru and CO's barrier to burning among O on Rh (with 0.44 of a layer, against the measured 0.5), and the mean absolute error was 0.18 eV (20% of the mean size) in rev-vdW-DF2, 0.33 (37%) in r²SCAN+rVV10, 0.18 (21%) in optB88-vdW and 0.27 (30%) in RPBE. These are too few for a pass.", "A lower arrangement may exist. A fragment that is no step's reactant has seldom had such a start.", "Of 161 random states and tops on covered faces, a search twice as long from another seed found one lower by over 0.1 eV for 29 (18%), by 1.12 eV at most, and only a higher one for 25. It found one for 1 of the 2 that had none.", "In 14 random cases with no spin in the narrower cells, VASP's r²SCAN+rVV10 gave the saddles' heights over their two ends within 0.008 eV of this program's on average (1.0% of their mean size), and 0.04 eV at worst."], "outcome": "The top is a saddle that was converged on DFT's forces, with a negative curvature along its mode. DFT relaxations from its two sides gave the structures before and after it. Those could stop at 0.05 eV/Å, so either may be a shelf and no true minimum. It's the highest point of a path of several stages, not all of which DFT followed. The reactants are still whole on both sides of this saddle, so it only changes how they're bound. A further search went on from there towards the products, and its top lies 0.03 eV lower in rev-vdW-DF2, though that is no converged saddle.", "top_above_the_reactants_eV": {"covered": {"rev-vdW-DF2": 0.62, "r²SCAN+rVV10": 0.58, "optB88-vdW": 0.71, "RPBE": 0.95, "range": "0.37 eV, 52% of their mean size (0.13 eV without RPBE)"}, "clean": {"rev-vdW-DF2": 0.28, "r²SCAN+rVV10": 0.12, "optB88-vdW": 0.22, "RPBE": 0.6}}, "top_above_the_free_molecule_eV": {"covered": {"rev-vdW-DF2": -2.26, "r²SCAN+rVV10": -2.76, "optB88-vdW": -2.15, "RPBE": 0.9, "range": "3.66 eV, 181% of their mean size (0.61 eV without RPBE)", "signs": "differ, but only by RPBE's"}, "clean": {"rev-vdW-DF2": -3.34, "r²SCAN+rVV10": -4.15, "optB88-vdW": -3.31, "RPBE": 0.25}}, "rise_of_the_top_from_the_clean_face_eV": {"rev-vdW-DF2": 1.08, "r²SCAN+rVV10": 1.4, "optB88-vdW": 1.17, "RPBE": 0.65, "range": "0.75 eV, 70% of their mean size (0.32 eV without RPBE)", "signs": "agree"}, "rates": {"about": "By transition-state theory, at kT/h over the highest in free energy of the top and the two sides, with no tunnelling, diffusion or count of equivalent paths. Where two fragments meet, a constant is per site, and is to be multiplied by both coverages. The adsorbate's atoms vibrate harmonically on a rigid slab, with imaginary modes and those under 50 cm⁻¹ raised to that, which understates the entropy of what is loosely bound. They leave out the layer's own vibrations and the entropy of its arrangements. The products apart have no energy here, so no rise to them is counted.", "°C": [200, 300, 400], "forward": {"rev-vdW-DF2_zero_point_change_to_the_top_eV": -0.04, "rev-vdW-DF2_prefactor_over_the_top_at_300_°C_per_s": "1.0e+12", "log10_rate_constant_per_s": {"rev-vdW-DF2": [5.7, 6.9, 7.6], "r²SCAN+rVV10": [6.2, 7.2, 8.0], "optB88-vdW": [4.8, 6.1, 7.0], "RPBE": [2.3, 4.0, 5.2], "range": [3.9, 3.2, 2.8], "range_without_RPBE": [1.4, 1.1, 1.0]}}, "from_the_gas": {"about": "Of an ideal gas that is trapped at every collision, and then either leaves or takes this step, on 15 sites a nm².", "collisions_per_site_and_s_at_10_Pa": [4300.0, 3900.0, 3600.0], "log10_chance_per_collision": {"rev-vdW-DF2": [0.0, 0.0, 0.0], "r²SCAN+rVV10": [0.0, 0.0, 0.0], "optB88-vdW": [0.0, 0.0, 0.0], "RPBE": [-18.9, -17.2, -16.0], "range": [18.9, 17.2, 16.0], "range_without_RPBE": [0.0, 0.0, 0.0]}}}, "in_rev-vdW-DF2": {"apart": {"Ru(acac)2(CO)2*": "C to 1 Ru (×3); O to 1 Ru"}, "along_the_path": {"before": {"eV_against_the_top_on_the_structures_mesh": -0.09, "parting_Ru1–O21_Å": 2.1, "bonded": "C to 1 Ru (×4); O to 1 Ru (×2)"}, "top": {"eV_against_the_top_on_the_structures_mesh": 0.0, "parting_Ru1–O21_Å": 2.09, "bonded": "C to 1 Ru (×4); O to 1 Ru (×2)"}, "after": {"eV_against_the_top_on_the_structures_mesh": -0.28, "parting_Ru1–O21_Å": 2.13, "bonded": "Ru to 1 B and 2 Ru; C to 1 Ru (×4); O to 1 Ru (×2)"}}, "at_the_top": {"bonds_to_the_slab_Å": {"C6–Ru(s)": [2.18], "O7–Ru(s)": [2.1], "C8–Ru(s)": [2.21], "C10–Ru(s)": [2.3], "C22–Ru(s)": [2.29], "O29–Ru(s)": [2.15]}, "own_bonds_Å": {"C2–C6": 1.5, "Ru1–O7": 2.08, "C6–O7": 1.36, "C6–C8": 1.47, "C8–C10": 1.43, "C10–C11": 1.51, "Ru1–O15": 2.04, "C10–O15": 1.32, "C16–C20": 1.51, "Ru1–O21": 2.09, "C20–O21": 1.26, "C20–C22": 1.44, "C22–C24": 1.45, "C24–C25": 1.5, "C24–O29": 1.29, "Ru1–C30": 1.88, "C30–O31": 1.15, "Ru1–C32": 1.8, "C32–O33": 1.16}, "bader_charge_e": -0.36, "bader_charges_e": {"Ru1": 1.26, "C2": 0.03, "C6": 0.48, "O7": -1.03, "C8": -0.13, "C10": 0.58, "C11": 0.04, "O15": -1.04, "C16": 0.01, "C20": 0.82, "O21": -1.11, "C22": -0.15, "C24": 0.76, "C25": 0.01, "O29": -1.12, "C30": 1.0, "O31": -1.1, "C32": 1.0, "O33": -1.09}, "work_function_eV": {"the_layer_alone": 5.22, "with_it": 4.49}, "wavenumbers_cm-1": "13i 38 52 56 72 78 83 89 104 119 127 143 162 170 173 185 191 203 218 230 243 244 248 255 260 294 315 326 369 380 405 419 440 457 476 484 494 507 528 543 548 569 599 606 621 642 666 813 817 872 877 884 892 960 966 986 994 996 997 1004 1007 1126 1172 1188 1189 1267 1316 1332 1334 1346 1349 1354 1380 1393 1402 1407 1412 1413 1415 1417 1429 1436 1504 1969 2034 2892 2909 2917 2924 2966 2984 2986 2997 3018 3018 3019 3031 3042 3046", "structure_Å": "Ru1 0.00 0.00 2.90; C2 4.08 1.20 2.26; H3 4.51 0.21 2.09; H4 4.65 1.94 1.68; H5 4.19 1.45 3.34; C6 2.62 1.23 1.90; O7 1.95 0.09 2.20; C8 1.96 2.54 1.91; H9 2.66 3.38 1.86; C10 0.66 2.88 2.42; C11 0.40 4.29 2.90; H12 -0.66 4.55 2.75; H13 0.62 4.34 3.98; H14 1.03 5.02 2.38; O15 -0.25 2.02 2.84; C16 0.69 -4.32 2.30; H17 0.65 -4.60 3.37; H18 0.32 -5.16 1.69; H19 1.74 -4.13 2.04; C20 -0.13 -3.07 2.12; O21 0.42 -2.02 2.57; C22 -1.47 -3.23 1.62; H23 -1.83 -4.24 1.85; C24 -2.52 -2.24 1.72; C25 -3.78 -2.63 2.45; H26 -3.54 -2.58 3.53; H27 -4.60 -1.93 2.24; H28 -4.09 -3.66 2.22; O29 -2.36 -1.00 1.41; C30 -1.73 -0.06 3.63; O31 -2.72 -0.01 4.21; C32 0.62 -0.02 4.59; O33 1.03 -0.01 5.67; Ru(s) 1.97 0.18 0.10; Ru(s) 0.65 2.62 0.14; Ru(s) -1.58 -3.35 -0.66; Ru(s) -2.90 -0.92 -0.67"}}, "notes": ["Ru(acac)2(CO)2* is bound differently on the clean face (Ru to 2 Ru; C to 1 Ru (×3); O to 1 Ru (×3); C to 3 Ru), so the two faces' values are of unlike states.", "Ru(acac)2(CO)2* is taken as it lands from the gas, with no full bond from its Ru to the slab. A form with one may be much lower, and may be the one in which it lands on another face.", "On the clean face, the reactants are still whole on both sides of the saddle, so it only changes how they're bound."], "doubts": ["Some of these results are doubtful; see the notes after them."], "notes_on_the_results": {"doubts": ["Ru(acac)2(CO)2* moves an atom of the slab or the layer by 0.81 Å, so it doesn't simply lie on the face as that was cut.", "In rev-vdW-DF2 1 of 5 starts of Ru(acac)2(CO)2* on the clean face didn't stay as they were. The lowest of those became Ru(acac)2(CO)* + CO*, 0.40 eV below the given state, which may be short-lived.", "The top moves an atom of the slab or the layer by 0.92 Å, so it doesn't simply lie on the face as that was cut."]}, "run_times": ["a search for a fragment's layers with the learned potential PET-MAD (140 atoms): 4,195 s on 16 vCPUs (Intel Xeon).", "anneals by molecular dynamics, and relaxations with a learned potential, and not DFT (118 atoms): 108 s on one shared H100.", "relaxations with a learned potential, and not DFT (118 atoms): 1 s on one shared H100.", "rev-vdW-DF2 relaxation of a slab in our DFT code, 5 runs (118 atoms): 183 to 428 s each on 16 vCPUs (AMD EPYC, Intel Xeon).", "rev-vdW-DF2 single point on a slab in our DFT code, with a search for lower electronic states, 4 runs (118 to 151 atoms): 131 to 1,654 s each on 16 vCPUs (AMD EPYC, Intel Xeon).", "a search for a fragment's poses with the learned potential PET-MAD (151 atoms): 4,537 s on 16 vCPUs (Intel Xeon).", "a search for a step's saddles with the learned potential PET-MAD, 2 runs (151 atoms): 2,872 to 4,695 s each on 16 vCPUs (AMD EPYC, Intel Xeon).", "rev-vdW-DF2 search for a saddle and its ends in our DFT code, with the learned potential PET-MAD choosing the steps, 2 runs (151 atoms): 4,370 to 4,455 s each on 16 vCPUs (AMD EPYC).", "r²SCAN+rVV10 single point on a slab in our DFT code, with a search for lower electronic states, 2 runs (118 to 151 atoms): 407 to 515 s each on 16 vCPUs (AMD EPYC).", "optB88-vdW single point on a slab in our DFT code, with a search for lower electronic states, 2 runs (118 to 151 atoms): 115 to 170 s each on 16 vCPUs (AMD EPYC, Intel Xeon).", "RPBE single point on a slab in our DFT code, with a search for lower electronic states, 2 runs (118 to 151 atoms): 81 to 131 s each on 16 vCPUs (Intel Xeon).", "rev-vdW-DF2 force constants of an adsorbate by finite differences in our DFT code, 6 runs (151 atoms): 1,418 to 4,039 s each on 16 vCPUs (AMD EPYC, Intel Xeon)."]}